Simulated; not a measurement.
{"formula": "Zn4FeSe5", "space_group": "Cm", "property": "relaxed structure and formation energy", "method": {"name": "r²SCAN", "program": "dft", "known_error": "On compounds other than oxides and halides in our tests, it missed measured formation enthalpies by 0.06 eV per atom and volumes by 1.6% on average. Its competing phases and elements may have used any of our builds. Put on one zero, their energies agreed within 0.13 meV per atom in nine of ten, but about one magnetic run in fifty ended in another state."}, "notes": ["A learned potential took the relaxation's first steps, and DFT finished it. No distortion of lower symmetry was looked for, except any that an order of spins or orbitals brings, so the crystal may be unstable against one.", "The hull is built from a list of measured and predicted phases of these elements, in the same method. Most of those were relaxed by a learned potential and then loosely by DFT, which in a few left the potential's cell as it was.", "In our tests the cohesive energies of 22 transition metals missed by 0.4 eV per atom on average, and a compound carries its elements' errors in proportion.", "A label such as Zn1 counts that element's sites, in the structure's order.", "Its gap is called direct or indirect in the zone of the magnetic cell, which is twice as large as the crystal's primitive cell and folds its bands.", "r²SCAN can choose the wrong magnetic order, or give one to a crystal that really has none."], "caution": "Some of these results are doubtful; see the notes after them.", "values": {"formation_energy_eV_per_atom": -0.73, "energy_above_hull_meV_per_atom": 33, "cohesive_energy_eV_per_atom": 3.05, "band_gap_eV": 0.77, "gap_is_direct": false, "least_direct_gap_eV": 0.83, "density_g_per_cm3": 5.19, "volume_Å3_per_atom": 22.77, "magnetic_order": "antiferromagnetic", "kind_of_order_is_decided_in_this_method": true, "net_moment_μB_per_formula_unit": 0.0, "dimensions_of_bonding": 3, "is_polar": true, "nearest_neighbours_Å": {"Fe–Se": 2.44, "Zn–Se": 2.45}, "neighbours": {"Zn1, Zn2, Zn3 and Zn4": "4 Se at 2.45 to 2.46 Å [ZnSe₄ tetrahedron]", "Fe": "4 Se (2 at 2.44 and 2 at 2.46 Å) [FeSe₄ tetrahedron]", "Se1 and Se5": "3 Zn at 2.45 to 2.46 Å and 1 Fe at 2.46 Å", "Se2": "2 Fe at 2.44 Å and 2 Zn at 2.46 Å", "Se3 and Se4": "4 Zn at 2.45 to 2.46 Å"}, "shortest_distances_of_other_pairs_Å": {"Zn–Zn": 4.0, "Zn–Fe": 4.0}, "lowest_mixture_of_other_formulas": [{"formula": "ZnSe", "space_group": "F-43m", "share_of_atoms": 0.8, "formation_energy_eV_per_atom": -0.851, "structure_is_from": "the Materials Project"}, {"formula": "FeSe", "space_group": "P4/nmm", "share_of_atoms": 0.2, "formation_energy_eV_per_atom": -0.411, "structure_is_from": "the Materials Project"}], "energy_above_that_mixture_meV_per_atom": 33}, "structure": {"cell": {"a": 13.308, "b": 4.005, "c": 9.825, "beta": 119.6}, "sites": [["Zn", "2a", 0, 0, 0], ["Zn", "2a", 0.1999, 0, 0.7983], ["Zn", "2a", 0.3999, 0, 0.5999], ["Zn", "2a", 0.6009, 0, 0.3998], ["Fe", "2a", 0.7991, 0, 0.1976], ["Se", "2a", 0, 0, 0.2493], ["Se", "2a", 0.2002, 0, 0.0491], ["Se", "2a", 0.4001, 0, 0.8496], ["Se", "2a", 0.5996, 0, 0.649], ["Se", "2a", 0.8001, 0, 0.4489]], "relaxed_in": "r²SCAN", "before_relaxation": {"source": "a guess, made by putting other elements into another crystal's structure, and relaxing or resizing it with learned potentials", "space_group": "Cm", "cell": {"a": 13.292, "b": 4.009, "c": 9.823, "beta": 119.38}, "sites": [["Zn", "2a", 0, 0, 0], ["Zn", "2a", 0.1984, 0, 0.7996], ["Zn", "2a", 0.4, 0, 0.6023], ["Zn", "2a", 0.601, 0, 0.4001], ["Fe", "2a", 0.8008, 0, 0.2008], ["Se", "2a", 0.0008, 0, 0.2505], ["Se", "2a", 0.1998, 0, 0.0502], ["Se", "2a", 0.3995, 0, 0.8518], ["Se", "2a", 0.5992, 0, 0.6489], ["Se", "2a", 0.8008, 0, 0.4506]]}}, "notes_on_the_results": {"notes": ["Through their 4 Se, Zn1 and Zn4 each share corners with 9 Zn (Zn–Se–Zn 109 to 110°) and 3 Fe. Through their 4 Se, Zn2 and Zn3 each share corners with 10 Zn (Zn–Se–Zn 109 to 110°) and 2 Fe. Through its 4 Se, Fe shares corners with 10 Zn and 2 Fe (Fe–Se–Fe 110°).", "The formation energy is relative to hcp Zn, ferromagnetic bcc Fe and trigonal Se.", "Another structure of this formula, one from the Materials Project in space group R3m, lies 2 meV per atom below the crystal, which counts as a tie, and has nearly the same volume.", "The relaxed crystal is itself among the listed phases, one built by analogy with a form of Zn₄MnSe₅.", "In its magnetic order, a distortion strains the crystal by up to 0.7% and shifts atoms by up to 0.02 Å, which is averaged out in the structure that is given.", "Without a U, the gap in r²SCAN of a compound with moments on an open d shell can be several times too narrow."]}, "run_times": {"relaxation_and_ground_state": ["The learned potential PET-OMat, first guess at the structure, which DFT may not use (10 atoms): 10 s on 4 vCPUs (Intel Xeon).", "r²SCAN single point, 7 runs (10 atoms): from 17 s (108 k-points, light settings) to 38 s (120 k-points, spin-polarised, light settings) on 4 vCPUs (AMD EPYC), summing to 3.1 min.", "r²SCAN single point, 9 runs (spin-polarised): from 12 s (20 atoms, 60 k-points, light settings) to 67 s (20 atoms, 96 k-points) on 16 vCPUs (AMD EPYC), summing to 4.9 min.", "r²SCAN relaxation, 3 runs (spin-polarised): from 28 s (10 atoms, 108 k-points, 5 steps) to 79 s (20 atoms, 60 k-points, 4 steps) on 16 vCPUs (AMD EPYC), summing to 2.9 min.", "r²SCAN single point with band energies, 3 runs (20 atoms, 96 k-points, spin-polarised): from 66 s (bands at 15 k-points) to 2.9 min (bands at 161 k-points) on 16 vCPUs (AMD EPYC), summing to 5.3 min.", "Together these used 3.7 vCPU-hours."]}}